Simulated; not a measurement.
{"film": "amorphous In–Ga–Zn oxide (In:Ga:Zn = 5:1:6)", "defect": "an oxygen vacancy", "method": "Plane-wave PAW DFT in VASP 6.6.1, with the potentials In_d, Ga_d_GW, Zn, O and H, at 450 eV, in a periodic amorphous cell of about 72 metal atoms, made self-consistent at the one k-point (¼, ¼, ¼). Each run begins with a rough one in PBEsol, which in a charged cell gives a BRMIX warning, as it starts from neutral atoms. Every run is a single point at a structure that r²SCAN relaxed in our DFT code, in a cell that a learned potential had quenched. A defect's structure is a minimum from a search about one site. It needn't be the lowest there, nor its charge the stable one. The cell has one defect for about 100 O, and a uniform background cancels any charge. Its O are matched to the perfect film's by the least movement, which also names any vacant site, and a distance from the defect is from the nearest of that site and its H. The O K edge is the absorption of X-rays by one O's 1s electron, in the dipole approximation, as the mean of three polarisations. The cell is made self-consistent, without spin, with a whole 1s electron or half of one taken from that O and from the cell, in the meta-GGA r²SCAN or LAK. With that density held, the empty levels are found at four special k-points. A line's energy is its level, plus the cost in total energy of the whole hole in the same functional, plus one constant for each method, which puts crystalline ZnO's highest peak at 537.6 eV, the median of seven published spectra, which span 1.1 eV. Lines are Gaussians, 1 eV wide at half height, and there are no vibrations or excitations of a second electron. Everything is for 528 to 548 eV. The edge is where the cross-section first reaches 0.25 Mb, the mean energy is weighted by it, and a peak is a maximum that stands out by 3% of the highest. An initial-state shift is the depth of r²SCAN's 1s level with no hole, less the mean in the perfect cell. For that, the levels of the half of the atoms that lie furthest from the defect are aligned with the perfect cell's. The O is the hydroxyl's, or at a vacancy the one within 4 Å whose level the vacancy changes most, up or down. It's compared with the O at the same site of the perfect film. A film's spectrum would be the mean over all its O. The initial-state shifts aren't corrected for the charged defect's periodic images or background. In, Ga and Zn count as bonded to O within 2.65, 2.35 and 2.5 Å, and to H within 2.45, 2.2 and 2.25, and H to O within 1.3.", "film's_making": "The film is modelled by 7 cubic, periodic and stoichiometric cells of 162 atoms, with no surface and no hydrogen of their own. A learned potential cooled each from a melt, at 10 K/ps from 1,900 to 700 K, at no pressure. 1 more of this film's cells was dropped for beginning to crystallise. r²SCAN relaxed the cells to zero pressure, though a cube keeps a shear stress of about 1 GPa, and aged them: it put a vacancy (neutral, and +2) or a proton at each O, or a hydride beside each metal atom, relaxed, undid that and relaxed again, and kept any form that was over 0.04 eV lower with no O–O or metal–metal bond. A wider search can still find lower ones. A sputtered or ALD film isn't made so, and its structure may differ.", "known_errors": "At three sites in r²SCAN with a whole hole, a 3×3×3 mesh in place of the four k-points changed the cross-section by 1% on average, and moved the edge and peaks by at most 0.1 eV, though a faint peak can come or go. No larger cell was tried, and no second code has repeated a spectrum.", "lab_check": "Six measured peaks of crystalline β-Ga₂O₃, In₂O₃ and Mg(OH)₂ were compared with our nearest ones. On the scale that we had fixed beforehand, from the highest peaks of ZnO and MgO, r²SCAN's with a whole hole were 1.0 eV off on average, or 30% of the peaks' spacing, which misses our bar of 15%. That matched different peaks of MgO, so after seeing the spectra we set the scale here on ZnO alone. On it the miss is 0.5 eV (15%) with a whole hole in either functional, which is no fresh test. Half a hole does as well on the oxides, but gives no separate first peak in the hydroxide. The heights weren't checked, and we found no measured spectrum of a film like these or of a defect.", "series": "O K edges: oxygen vacancies in amorphous In–Ga–Zn oxide (In:Ga:Zn = 5:1:6)", "cell": {"name": "cell 4, site 151", "atoms_with_no_defect": "In30 Ga6 Zn36 O90", "side_Å": 12.75, "film's_density_g/cm³": 6.14}, "charge": "+2", "metals_about_the_vacant_site_in_the_perfect_film": "In2Ga", "atoms_within_4_Å_of_the_defect_or_described_below,_by_their_numbers_in_this_cell,_xyz_in_Å": "the vacant site: 0.00 0.00 0.00; In 29: -0.05 -1.07 1.94; O 84: 0.66 -1.26 -2.03; Ga 30: 2.13 -0.51 -1.29; O 92: 2.10 1.31 -1.04; O 103: -0.13 0.92 2.69; O 108: -1.57 2.43 0.20; O 131: 0.07 -3.05 0.76; O 127: 2.94 -1.16 0.21; Zn 50: -0.54 2.59 1.75; O 88: -2.35 0.84 -2.06; Zn 57: 0.03 -3.01 -1.27; O 83: -2.01 -1.63 2.12; In 9: -0.93 2.73 -1.70; Zn 63: -2.21 -1.15 -2.38; O 76: 0.11 1.68 -3.19; O 143: -1.91 -2.80 -1.32; Zn 48: -2.04 -3.02 0.67; O 122: 1.59 -1.39 3.06; Zn 54: 0.62 -0.23 -3.80; O 105: -3.77 -0.82 0.01; In 2: 3.34 1.95 0.50; Ga 31: -3.76 0.82 -0.85", "about_this_form": ["The film doesn't go back once this defect is undone, so its changes include a lasting rearrangement."], "O": "atom 108", "is": "the most changed O within 4 Å", "neighbours_(and_how_many_O_each_metal_has)": "Zn at 1.87 Å (4 O), In at 2.03 Å (5 O), In at 2.14 Å (6 O)", "from_the_defect_Å": 2.9, "in_the_perfect_film": "Zn at 1.90 Å (4 O), In at 2.04 Å (6 O), Zn at 2.12 Å (4 O), In at 2.24 Å (6 O)", "moved_from_there_Å": 0.52, "initial-state_shift_in_r²SCAN_eV": -0.17, "of_which_the_change_from_the_perfect_film_eV": -0.52, "absorption_in_the_perfect_film": {"cross-section_in_Mb_at_every_0.5_eV_from_528_eV": {"r²SCAN, whole hole": "0.00 0.00 0.00 0.00 0.00 0.02 0.09 0.18 0.33 0.59 0.81 0.91 0.97 0.91 0.75 0.62 0.57 0.59 0.63 0.65 0.71 0.80 0.74 0.65 0.64 0.66 0.64 0.56 0.49 0.44 0.38 0.36 0.39 0.37 0.32 0.31 0.32 0.31 0.30 0.31 0.32", "r²SCAN, half a hole": "0.00 0.00 0.00 0.00 0.01 0.05 0.11 0.20 0.35 0.56 0.77 0.96 1.08 1.00 0.82 0.67 0.62 0.66 0.72 0.77 0.86 0.91 0.86 0.81 0.80 0.83 0.81 0.74 0.65 0.56 0.50 0.51 0.49 0.41 0.37 0.37 0.37 0.35 0.35 0.36 0.37", "LAK, whole hole": "0.00 0.00 0.00 0.00 0.01 0.04 0.11 0.20 0.38 0.65 0.84 0.90 0.92 0.83 0.68 0.60 0.56 0.57 0.59 0.63 0.69 0.77 0.71 0.62 0.60 0.63 0.61 0.54 0.48 0.42 0.37 0.35 0.38 0.37 0.32 0.30 0.31 0.30 0.29 0.30 0.32"}, "peaks_in_eV_(and_Mb)": {"r²SCAN, whole hole": "534.0 (0.97), 538.5 (0.80)", "r²SCAN, half a hole": "534.0 (1.08), 538.4 (0.91)", "LAK, whole hole": "533.9 (0.92), 538.5 (0.77), 544.2 (0.38)"}, "edge_eV": {"r²SCAN, whole hole": 531.77, "r²SCAN, half a hole": 531.68, "LAK, whole hole": 531.68}, "mean_energy_eV": {"r²SCAN, whole hole": 538.51, "r²SCAN, half a hole": 538.74, "LAK, whole hole": 538.44}}, "absorption_with_the_defect": {"cross-section_in_Mb_at_every_0.5_eV_from_528_eV": {"r²SCAN, whole hole": "0.00 0.00 0.00 0.00 0.01 0.06 0.15 0.29 0.47 0.71 0.83 0.87 0.85 0.81 0.77 0.72 0.69 0.65 0.56 0.48 0.49 0.51 0.53 0.57 0.61 0.63 0.59 0.46 0.35 0.31 0.32 0.35 0.38 0.39 0.39 0.43 0.50 0.52 0.50 0.43 0.38", "r²SCAN, half a hole": "0.00 0.00 0.00 0.01 0.04 0.10 0.19 0.29 0.46 0.68 0.86 0.96 0.97 0.89 0.84 0.83 0.83 0.78 0.66 0.63 0.63 0.61 0.63 0.68 0.77 0.82 0.69 0.53 0.44 0.41 0.42 0.43 0.42 0.42 0.45 0.52 0.56 0.57 0.53 0.47 0.45", "LAK, whole hole": "0.00 0.00 0.00 0.00 0.02 0.08 0.19 0.32 0.52 0.74 0.83 0.88 0.85 0.79 0.75 0.69 0.63 0.59 0.51 0.45 0.45 0.47 0.50 0.55 0.59 0.61 0.58 0.45 0.34 0.31 0.33 0.37 0.40 0.38 0.37 0.42 0.49 0.50 0.46 0.40 0.36"}, "peaks_in_eV_(and_Mb)": {"r²SCAN, whole hole": "533.5 (0.87), 540.6 (0.63), 546.4 (0.52)", "r²SCAN, half a hole": "533.8 (0.98), 540.4 (0.83), 546.4 (0.57)", "LAK, whole hole": "533.5 (0.88), 540.5 (0.61), 544.1 (0.40), 546.3 (0.50)"}, "edge_eV": {"r²SCAN, whole hole": 531.36, "r²SCAN, half a hole": 531.32, "LAK, whole hole": 531.22}, "mean_energy_eV": {"r²SCAN, whole hole": 538.66, "r²SCAN, half a hole": 538.75, "LAK, whole hole": 538.56}}, "change_from_the_perfect_film_eV": {"edge": {"r²SCAN, whole hole": -0.41, "r²SCAN, half a hole": -0.36, "LAK, whole hole": -0.46}, "mean energy": {"r²SCAN, whole hole": 0.15, "r²SCAN, half a hole": 0.01, "LAK, whole hole": 0.12}}, "run_times": ["r²SCAN ground state, with core levels and field gradients, in VASP, 2 runs (161 to 162 atoms): 558 to 581 s each on 16 vCPUs (AMD EPYC).", "r²SCAN single point with a core hole, and its absorption at that density, in VASP, 2 runs (161 to 162 atoms): 1,395 to 1,775 s each on 16 vCPUs (AMD EPYC, Intel Xeon).", "r²SCAN single point with half a core hole, and its absorption at that density, in VASP, 2 runs (161 to 162 atoms): 1,687 to 2,003 s each on 16 vCPUs (Intel Xeon).", "LAK single point with a core hole, and its absorption at that density, in VASP, 2 runs (161 to 162 atoms): 1,842 to 2,294 s each on 16 vCPUs (Intel Xeon).", "LAK ground state, with core levels and field gradients, in VASP, 2 runs (161 to 162 atoms): 572 to 736 s each on 16 vCPUs (Intel Xeon)."]}